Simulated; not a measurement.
{"formula": "Sr3LaP3", "space_group": "P2_13", "property": "electronic permittivity and Born charges", "method": {"name": "HSE06 perturbation theory, with the ions held, on the structure from r²SCAN+rVV10", "program": "dft", "known_error": "In our tests of HSE06 on 19 crystals without moments, the electronic permittivity was typically 2% from the measured one, and at worst 35% too low."}, "notes": ["The indices and the reflectance, at normal incidence, hold well below the gap and above the vibrations, and the polarisability is by Clausius and Mossotti's relation.", "Tensors have x along a and y in the plane of a and b, and a Born tensor is that of the atom at its site's listed position, with a row for each direction of the field. An element's sites are numbered in the structure's order.", "The structure's stability wasn't tested in HSE06.", "The remaining notes are on the crystal's structure and ground state.", "The gap in r²SCAN+rVV10 is typically 20 to 30% too narrow, by our tests."], "structure": {"cell": {"a": 9.18}, "sites": [["Sr", "4a", 0.0658, 0.0658, 0.0658], ["Sr", "4a", 0.5692, 0.5692, 0.5692], ["Sr", "4a", 0.8138, 0.8138, 0.8138], ["La", "4a", 0.3126, 0.3126, 0.3126], ["P", "12b", 0.0079, 0.2505, 0.3783]], "relaxed_in": "r²SCAN+rVV10", "starting_structure": "a guess, made by putting other elements into another crystal's structure, and relaxing or resizing it with learned potentials"}, "values": {"electronic_permittivity": 8.37, "refractive_index": 2.89, "principal_refractive_indices": [2.893, 2.893, 2.893], "birefringence": 0.0, "reflectance_below_the_gap": 0.236, "electronic_polarisability_Å3_per_formula_unit": 32.8, "electronic_permittivity_tensor": [[8.37, 0, 0], [0, 8.37, 0], [0, 0, 8.37]], "born_charges_e": [{"site": "Sr1", "mean": 2.22, "tensor": [[2.22, 0.26, 0.23], [0.23, 2.22, 0.26], [0.26, 0.23, 2.22]]}, {"site": "Sr2", "mean": 2.18, "tensor": [[2.18, -0.06, 0.05], [0.05, 2.18, -0.06], [-0.06, 0.05, 2.18]]}, {"site": "Sr3", "mean": 2.45, "tensor": [[2.45, 0.11, 0.03], [0.03, 2.45, 0.11], [0.11, 0.03, 2.45]]}, {"site": "La", "mean": 3.87, "tensor": [[3.87, 0.01, 0.18], [0.18, 3.87, 0.01], [0.01, 0.18, 3.87]]}, {"site": "P", "mean": -3.57, "tensor": [[-4.15, -0.16, 0.37], [-0.27, -3.13, 0.21], [0.44, 0.04, -3.44]]}]}, "ground_state": {"method": "r²SCAN+rVV10", "program": "dft", "energy_above_hull_meV_per_atom": 7, "magnetic_order": "none"}, "notes_on_the_results": {"notes": ["The remaining notes are on the crystal's structure and ground state.", "The crystal lies 7 meV per atom above another structure of this formula, one from our own calculations in space group R3c."]}, "run_times": {"this_property": ["HSE06 single point (28 atoms, 2×2×2 k-mesh): 31 s on 16 vCPUs (Intel Xeon).", "HSE06 DFPT permittivity and Born charges with their ground state (28 atoms, 2×2×2 k-mesh, further k-points of its own for the field's response): 2.6 min on 32 vCPUs (Intel Xeon).", "Together these used 90 vCPU-minutes."]}}